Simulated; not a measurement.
{"subject": "A step of wet etching: the Si–Si bond of SiH(SiH₃)₂–SiH₃, attacked in water by water, with 4 further water molecules", "context": "The cluster is a free molecule that stands for one site of silicon, with no lattice to hold it. The etchant is met in rinses and every aqueous bath. Clusters and etchants are crossed systematically, so this needn't be a workable etch, and one step's rate isn't a film's etch rate.", "cluster_smiles": "[SiH3][SiH:1]([SiH3])[SiH3:2]", "etchant_smiles": "[OH2:3]", "numbered_atoms": "1 is the centre, 2 leaves it, and 3 or an atom like it attacks. Protons on N, O, S and halogens are free to move, so the names are of the starting forms.", "total_charge": 0, "method": {"search": "A learned potential (OrbMol-v2), with a correction for the solvent that we fitted to DFT, searched at random for the complexes, intermediates and saddles, with protons passing directly or by way of the other molecules. It kept only paths on which the named etchant breaks the named bond, though a water may bind the centre too, and which leave the cluster's other bonds whole. So an attack by another of the molecules, on another bond or on a capping group may be faster. Most of that search ran on a quicker network that we taught to copy the potential, which then refined the lowest. All structures are closed shells, so no path by way of radicals, or of the solid's own electrons and holes, was searched.", "structures_and_vibrations": "B3LYP-D4 in PySCF, in a C-PCM continuum of water with SMD's radii (but at least 2 Å for metals), then converged the lowest candidates, followed each saddle downhill to both its ends by relaxations in short steps, and gave the vibrations, by differences of its forces. Its basis is def2-SVP on H to F, and def2-TZVP on heavier atoms without the main groups' f functions, with diffuse functions on N, chalcogens and halogens. Every structure, vibration and energy here is from DFT or beyond. ", "energies": "Final energies are single points by PySCF, in the def2-TZVPD basis with density fitting, in SMD's continuum of water at 25 °C, with SMD18's radii for Br and I and at least 2 Å for each metal. Elements past Kr have def2's scalar-relativistic core potentials, and there is no other relativity, no spin–orbit coupling and no counterpoise correction. The second continuum is C-PCM, with 1.2 times the van der Waals radii (1.32 Å for H, and at least 2.4 Å for metals) and no surface tensions. The values in a vacuum are on the same structures. There most ions with two or more negative charges don't bind their last electrons, which only the basis holds in. CCSD(T) is a composite estimate of its basis limit in a vacuum, with ωB97M-V's solvation energy added: Hartree–Fock in quadruple zeta, MP2's correlation extrapolated from triple and quadruple zeta (both by PySCF), and Psi4's DLPNO-CCSD(T) less its local MP2 in triple zeta, with its normal cut-offs, but for a tight one on pairs and looser ones on triples. The bases are jun-cc-pV(n+d)Z for H, B to F and Al to Cl, cc-pwCVnZ for the d block, and aug-cc-pwCVnZ less its highest diffuse shell for the heavier p block, with core potentials from Cu on. The d block's outer cores and the heavier p block's d shells are correlated, and other cores are frozen. On 14 small reactions of ours, the local approximation was 0.014 eV (0.6% of their mean size) from canonical CCSD(T) on average, and at most 0.04 eV (3%), and bound every complex a little too weakly.", "charges_and_bond_orders": "Charges, Wiberg's bond orders (both in intrinsic atomic orbitals) and frontier levels are ωB97M-V's in SMD. Atoms are numbered by their lines in that point's own structure, and angles are in degrees.", "free_energies": "A free energy adds to each method's energy the zero-point and thermal terms of a rigid rotor and harmonic oscillator, with Grimme's free-rotor entropy for soft modes, at 1 mol/L. Each state is the lowest arrangement that was found for it, with no symmetry number or entropy of conformers, so values are for one bond. Changes of conformer and of hydrogen bonds, the moves of protons away from an intermediate's centre or within the reactants' and products' complexes, and a metal's uptake of water are all taken to be fast.", "barriers_and_rates": "The barrier is the largest rise in free energy along the path, from the separate reactants, their complex, or any intermediate that is reached before that rise's top. B3LYP-D4, with estimated thermal terms, judges which minima off the path are so reached. But where such a minimum seemed deep enough to raise the barrier, and its way in lay within about 30 kJ/mol of that top, ωB97M-V at 25 °C settles it for all methods. Every method's barrier is along the path that is lowest by ωB97M-V, which needn't be its own lowest. Rates are Eyring's, with no tunnelling or recrossing. The continuum is that of pure water at 25 °C at every temperature, which is a rough stand-in for a hot or concentrated bath, and its own entropy is counted in the energy. Bringing molecules together costs a gas's entropy here, so a barrier from the separate reactants probably grows too fast with temperature, by roughly 15 kJ/mol in 100 K, and these rates give no reliable activation energy."}, "known_errors": "These calculations missed their check against measurements, in every method. On 31 measured rates of molecules in water, ωB97M-V's barriers are 13 kJ/mol (17%) off on average, which is over a hundredfold in rate. It orders 49 of 53 clearly different pairs of molecules' rates rightly, but its differences are about as far off as the measured ones are large. Against 19 etch rates of Si, Ge and their compounds, each taken as one site's barrier, it's 27 kJ/mol (30%) off, and orders only 16 of 21 clear pairs rightly, so it doesn't predict selectivities. Its 22 activation energies are 30 kJ/mol (51%) too low on average. No molecule tested an oxidation, fluoride's attack on Si, or any bond of Si or Ge but Si–O, and nothing tested HfO₂, ZrO₂, a low-k film or any III–V compound but AlN. For Si–Si and Si–H bonds, ωB97M-V's barriers are 4 kJ/mol (5%) off on average against five etch rates of silicon, in baths with no oxidant. In our own tests, three new searches in place of the one, with an earlier and less thorough way of following them up, moved 102 barriers by 4 kJ/mol (6%) on average, 13 of them by over 10, and by at most 26. Converging and vibrating the structures again in a triple-zeta basis on every atom moved 21 smaller cases' barriers by 1.2 kJ/mol (1.4%) on average, and by at most 4. The forces leave out the grid's response. Adding it, on a finer grid, moved 34 structures' free energies by 0.3 kJ/mol on average (0.4% of a typical barrier), and by at most 3.", "separate_reactants": {"about": "The zero of every level is the cluster alone at 1 mol/L, and the etchant together with its waters at 11.1 mol/L, which is pure water's 55.3 shared among such clusters, each in the continuum.", "cluster": {"centre": "Si2", "centre's_charge": -0.0, "centre's_neighbours": [{"atoms": "Si2–Si4", "group": "SiH₃, which leaves", "length_ang": 2.346, "bond_order": 1.0, "charge": 0.41}, {"atoms": "Si2–Si1", "group": "SiH₃", "length_ang": 2.346, "bond_order": 1.0, "charge": 0.41, "angle_from_the_leaving_atom": 110}, {"atoms": "Si2–Si3", "group": "SiH₃", "length_ang": 2.346, "bond_order": 1.0, "charge": 0.41, "angle_from_the_leaving_atom": 110}, {"atoms": "Si2–H8", "group": "H", "length_ang": 1.491, "bond_order": 0.96, "charge": -0.09, "angle_from_the_leaving_atom": 109}], "highest_filled_eV": -9.767, "lowest_empty_eV": 1.078}, "etchant_with_its_waters": {"molecules": "5 H₂O", "highest_filled_eV": -11.423, "imaginary_modes_counted_as_real_per_cm": ["6i"]}}, "mechanism": "direct: no adduct of the new group was found to lie on the path", "lowest_path_found": [{"point": "the reactants' complex", "molecules": "Si₄H₁₀ + 5 H₂O", "free_energy_at_25_C_kJ_per_mol": {"ωB97M-V": 25.2, "PBE0-D3(BJ)": 25.5, "r²SCAN-D4": 24.9, "LC-ωPBE-D3(BJ)": 24.4, "ωB97M-V in C-PCM": 31.4}, "energy_without_thermal_terms_by_ωB97M-V_kJ_per_mol": -22.8, "centre": "Si2", "centre's_charge": -0.01, "centre's_neighbours": [{"atoms": "Si2–Si4", "group": "SiH₃, which leaves", "length_ang": 2.345, "bond_order": 1.0, "charge": 0.41}, {"atoms": "Si2–Si1", "group": "SiH₃", "length_ang": 2.346, "bond_order": 1.0, "charge": 0.41, "angle_from_the_leaving_atom": 110}, {"atoms": "Si2–Si3", "group": "SiH₃", "length_ang": 2.345, "bond_order": 1.0, "charge": 0.41, "angle_from_the_leaving_atom": 109}, {"atoms": "Si2–H13", "group": "H", "length_ang": 1.484, "bond_order": 0.96, "charge": -0.09, "angle_from_the_leaving_atom": 109}]}, {"point": "saddle 1", "what": "Between the two ends of its descents, Si2–O5 forms, Si2–Si4 breaks and H20 moves from O5 to Si4.", "unstable_mode_per_cm": "95i", "that_mode_mostly_changes": ["Si2–Si4"], "free_energy_at_25_C_kJ_per_mol": {"ωB97M-V": 147.0, "PBE0-D3(BJ)": 142.8, "r²SCAN-D4": 140.7, "LC-ωPBE-D3(BJ)": 158.9, "ωB97M-V in C-PCM": 160.3}, "energy_without_thermal_terms_by_ωB97M-V_kJ_per_mol": 95.0, "centre": "Si2", "centre's_charge": 0.54, "centre's_neighbours": [{"atoms": "Si2–Si4", "group": "SiH₃, which leaves", "length_ang": 3.04, "bond_order": 0.3, "charge": -0.16}, {"atoms": "Si2–Si1", "group": "SiH₃", "length_ang": 2.333, "bond_order": 0.97, "charge": 0.35, "angle_from_the_leaving_atom": 79}, {"atoms": "Si2–Si3", "group": "SiH₃", "length_ang": 2.336, "bond_order": 0.97, "charge": 0.36, "angle_from_the_leaving_atom": 80}, {"atoms": "Si2–O5", "group": "OH", "length_ang": 1.727, "bond_order": 0.63, "charge": -0.82, "hydrogen_bonds_accepted": 2, "angle_from_the_leaving_atom": 80}, {"atoms": "Si2–H13", "group": "H", "length_ang": 1.516, "bond_order": 0.81, "charge": -0.2, "angle_from_the_leaving_atom": 172}], "other_imaginary_modes_counted_as_real_per_cm": ["14i"]}, {"point": "the products' complex", "molecules": "Si₃H₈O + SiH₄ + 4 H₂O", "free_energy_at_25_C_kJ_per_mol": {"ωB97M-V": -30.8, "PBE0-D3(BJ)": -11.8, "r²SCAN-D4": -23.0, "LC-ωPBE-D3(BJ)": -20.9, "ωB97M-V in C-PCM": -27.5}, "energy_without_thermal_terms_by_ωB97M-V_kJ_per_mol": -72.8, "centre": "Si2", "centre's_charge": 0.68, "centre's_neighbours": [{"atoms": "Si2–Si4", "group": "SiH₄, which leaves", "length_ang": 4.226, "bond_order": 0, "charge": 0.57}, {"atoms": "Si2–Si1", "group": "SiH₃", "length_ang": 2.349, "bond_order": 0.98, "charge": 0.37}, {"atoms": "Si2–Si3", "group": "SiH₃", "length_ang": 2.356, "bond_order": 0.96, "charge": 0.34}, {"atoms": "Si2–O5", "group": "OH", "length_ang": 1.664, "bond_order": 0.75, "charge": -0.89, "hydrogen_bonds_accepted": 1}, {"atoms": "Si2–H13", "group": "H", "length_ang": 1.494, "bond_order": 0.9, "charge": -0.16}]}], "barrier": {"at_25_C_kJ_per_mol": {"ωB97M-V": 147.0, "PBE0-D3(BJ)": 142.8, "r²SCAN-D4": 140.7, "LC-ωPBE-D3(BJ)": 158.9, "ωB97M-V in C-PCM": 160.3}, "range_over_the_methods_kJ_per_mol": 19.6, "that_range_as_percent_of_ωB97M-V's_barrier": 13, "by_ωB97M-V_it_runs": "from the separate reactants to saddle 1", "its_parts_by_ωB97M-V_kJ_per_mol": {"energy_in_a_vacuum": 155.5, "the_continuum": -60.6, "zero_point_energy": 3.0, "thermal_enthalpy": -1.6, "minus_T_times_entropy": 50.6}, "the_same_rise_by_the_structures'_B3LYP-D4_kJ_per_mol": 160.7}, "rates": [{"celsius": 25, "barrier_by_ωB97M-V_kJ_per_mol": 147.0, "log10_of_the_rate_per_second_in_pure_water": {"ωB97M-V": -13.0, "PBE0-D3(BJ)": -12.2, "r²SCAN-D4": -11.9, "LC-ωPBE-D3(BJ)": -15.0, "ωB97M-V in C-PCM": -15.3}}, {"celsius": 80, "barrier_by_ωB97M-V_kJ_per_mol": 156.7, "log10_of_the_rate_per_second_in_pure_water": {"ωB97M-V": -10.3, "PBE0-D3(BJ)": -9.7, "r²SCAN-D4": -9.4, "LC-ωPBE-D3(BJ)": -12.1, "ωB97M-V in C-PCM": -12.3}}, {"celsius": 160, "barrier_by_ωB97M-V_kJ_per_mol": 170.9, "log10_of_the_rate_per_second_in_pure_water": {"ωB97M-V": -7.7, "PBE0-D3(BJ)": -7.2, "r²SCAN-D4": -6.9, "LC-ωPBE-D3(BJ)": -9.1, "ωB97M-V in C-PCM": -9.3}}], "another_path": {"mechanism": "associative: the centre takes a new group, and the bond breaks afterwards", "points": ["the reactants' complex", {"point": "saddle 2", "what": "Between the two ends of its descents, Si2–O5 forms, H23 moves from O5 to O6 and H29 moves from O6 to O9.", "unstable_mode_per_cm": "651i", "that_mode_mostly_changes": ["O9–H29", "O6–H29"], "free_energy_at_25_C_kJ_per_mol": {"ωB97M-V": 117.5, "PBE0-D3(BJ)": 109.7, "r²SCAN-D4": 103.6, "LC-ωPBE-D3(BJ)": 120.8, "ωB97M-V in C-PCM": 127.2}, "energy_without_thermal_terms_by_ωB97M-V_kJ_per_mol": 72.5, "note": "By ωB97M-V, with the thermal terms, it lies under a neighbouring minimum, and so is no barrier from that side.", "centre": "Si2", "centre's_charge": 0.34, "centre's_neighbours": [{"atoms": "Si2–Si4", "group": "SiH₃, which leaves", "length_ang": 2.519, "bond_order": 0.75, "charge": 0.15}, {"atoms": "Si2–Si1", "group": "SiH₃", "length_ang": 2.343, "bond_order": 0.96, "charge": 0.34, "angle_from_the_leaving_atom": 89}, {"atoms": "Si2–Si3", "group": "SiH₃", "length_ang": 2.343, "bond_order": 0.97, "charge": 0.34, "angle_from_the_leaving_atom": 89}, {"atoms": "Si2–O5", "group": "OH", "length_ang": 1.932, "bond_order": 0.33, "charge": -0.85, "hydrogen_bonds_accepted": 2, "angle_from_the_leaving_atom": 175}, {"atoms": "Si2–H13", "group": "H", "length_ang": 1.496, "bond_order": 0.89, "charge": -0.15, "angle_from_the_leaving_atom": 87}], "other_changing_bonds": [{"atoms": "O5–H23", "length_ang": 1.472, "bond_order": 0.23}, {"atoms": "O6–H23", "length_ang": 1.051, "bond_order": 0.61}, {"atoms": "O6–H29", "length_ang": 1.194, "bond_order": 0.44}, {"atoms": "O9–H29", "length_ang": 1.228, "bond_order": 0.41}]}, {"point": "intermediate 1", "what": "an adduct", "molecules": "Si₄H₁₁O⁻ + H₃O⁺ + 3 H₂O", "free_energy_at_25_C_kJ_per_mol": {"ωB97M-V": 119.5, "PBE0-D3(BJ)": 114.3, "r²SCAN-D4": 109.1, "LC-ωPBE-D3(BJ)": 126.2, "ωB97M-V in C-PCM": 129.7}, "energy_without_thermal_terms_by_ωB97M-V_kJ_per_mol": 65.3, "centre": "Si2", "centre's_charge": 0.38, "centre's_neighbours": [{"atoms": "Si2–Si4", "group": "SiH₃, which leaves", "length_ang": 2.547, "bond_order": 0.72, "charge": 0.13}, {"atoms": "Si2–Si1", "group": "SiH₃", "length_ang": 2.343, "bond_order": 0.96, "charge": 0.34, "angle_from_the_leaving_atom": 87}, {"atoms": "Si2–Si3", "group": "SiH₃", "length_ang": 2.343, "bond_order": 0.96, "charge": 0.34, "angle_from_the_leaving_atom": 88}, {"atoms": "Si2–O5", "group": "OH", "length_ang": 1.882, "bond_order": 0.37, "charge": -0.87, "hydrogen_bonds_accepted": 2, "angle_from_the_leaving_atom": 175}, {"atoms": "Si2–H13", "group": "H", "length_ang": 1.497, "bond_order": 0.88, "charge": -0.16, "angle_from_the_leaving_atom": 85}]}, {"point": "saddle 3", "what": "Between the two ends of its descents, Si2–Si4 breaks.", "unstable_mode_per_cm": "70i", "that_mode_mostly_changes": ["Si2–Si4"], "free_energy_at_25_C_kJ_per_mol": {"ωB97M-V": 149.2, "PBE0-D3(BJ)": 144.6, "r²SCAN-D4": 142.5, "LC-ωPBE-D3(BJ)": 163.0, "ωB97M-V in C-PCM": 162.9}, "energy_without_thermal_terms_by_ωB97M-V_kJ_per_mol": 95.1, "centre": "Si2", "centre's_charge": 0.58, "centre's_neighbours": [{"atoms": "Si2–Si4", "group": "SiH₃, which leaves", "length_ang": 3.104, "bond_order": 0.27, "charge": -0.18}, {"atoms": "Si2–Si1", "group": "SiH₃", "length_ang": 2.334, "bond_order": 0.97, "charge": 0.36, "angle_from_the_leaving_atom": 78}, {"atoms": "Si2–Si3", "group": "SiH₃", "length_ang": 2.337, "bond_order": 0.97, "charge": 0.36, "angle_from_the_leaving_atom": 79}, {"atoms": "Si2–O5", "group": "OH", "length_ang": 1.713, "bond_order": 0.65, "charge": -0.83, "hydrogen_bonds_accepted": 2, "angle_from_the_leaving_atom": 80}, {"atoms": "Si2–H13", "group": "H", "length_ang": 1.516, "bond_order": 0.8, "charge": -0.21, "angle_from_the_leaving_atom": 173}], "other_imaginary_modes_counted_as_real_per_cm": ["10i"]}, {"point": "intermediate 2", "what": "an intermediate with the bond broken and a new group on the centre", "molecules": "Si₃H₈O + SiH₃⁻ + H₃O⁺ + 3 H₂O", "free_energy_at_25_C_kJ_per_mol": {"ωB97M-V": 132.3, "PBE0-D3(BJ)": 127.3, "r²SCAN-D4": 121.9, "LC-ωPBE-D3(BJ)": 143.4, "ωB97M-V in C-PCM": 147.4}, "energy_without_thermal_terms_by_ωB97M-V_kJ_per_mol": 83.1, "centre": "Si2", "centre's_charge": 0.67, "centre's_neighbours": [{"atoms": "Si2–Si4", "group": "SiH₃, which leaves", "length_ang": 4.27, "bond_order": 0, "charge": -0.22}, {"atoms": "Si2–Si1", "group": "SiH₃", "length_ang": 2.352, "bond_order": 0.97, "charge": 0.35, "angle_from_the_leaving_atom": 125}, {"atoms": "Si2–Si3", "group": "SiH₃", "length_ang": 2.354, "bond_order": 0.97, "charge": 0.35, "angle_from_the_leaving_atom": 69}, {"atoms": "Si2–O7", "group": "OH", "length_ang": 1.677, "bond_order": 0.73, "charge": -0.87, "hydrogen_bonds_accepted": 1, "angle_from_the_leaving_atom": 41}, {"atoms": "Si2–H13", "group": "H", "length_ang": 1.49, "bond_order": 0.91, "charge": -0.15, "angle_from_the_leaving_atom": 124}]}, {"point": "saddle 4", "what": "Between the two ends of its descents, H22 moves from O6 to Si4.", "unstable_mode_per_cm": "564i", "that_mode_mostly_changes": ["Si4–H22", "O6–H22"], "free_energy_at_25_C_kJ_per_mol": {"ωB97M-V": 132.3, "PBE0-D3(BJ)": 126.1, "r²SCAN-D4": 114.8, "LC-ωPBE-D3(BJ)": 144.5, "ωB97M-V in C-PCM": 144.0}, "energy_without_thermal_terms_by_ωB97M-V_kJ_per_mol": 91.8, "centre": "Si2", "centre's_charge": 0.67, "centre's_neighbours": [{"atoms": "Si2–Si4", "group": "SiH₃, which leaves", "length_ang": 4.056, "bond_order": 0, "charge": -0.08}, {"atoms": "Si2–Si1", "group": "SiH₃", "length_ang": 2.35, "bond_order": 0.97, "charge": 0.36, "angle_from_the_leaving_atom": 137}, {"atoms": "Si2–Si3", "group": "SiH₃", "length_ang": 2.357, "bond_order": 0.96, "charge": 0.34, "angle_from_the_leaving_atom": 69}, {"atoms": "Si2–O6", "group": "OH", "length_ang": 1.662, "bond_order": 0.77, "charge": -0.9, "hydrogen_bonds_accepted": 2, "angle_from_the_leaving_atom": 44}, {"atoms": "Si2–H13", "group": "H", "length_ang": 1.493, "bond_order": 0.9, "charge": -0.16, "angle_from_the_leaving_atom": 113}], "other_changing_bonds": [{"atoms": "Si4–H22", "length_ang": 1.941, "bond_order": 0.42}, {"atoms": "O6–H22", "length_ang": 1.143, "bond_order": 0.48}]}, "the products' complex"], "barrier_at_25_C_kJ_per_mol": {"ωB97M-V": 149.2, "PBE0-D3(BJ)": 144.6, "r²SCAN-D4": 142.5, "LC-ωPBE-D3(BJ)": 163.0, "ωB97M-V in C-PCM": 162.9}}, "net_reaction": {"about": "That bond's reaction with the neutral reagent, between separate molecules in the continuum with no explicit water, each at 1 mol/L but for water, which is pure. Against eight measured equilibria, ωB97M-V's net reactions are 28 kJ/mol (109%) too favourable for the four in which HF replaces a borate's OH, and 6 (47%) off on average for the rest.", "smiles": "O + [SiH3][SiH]([SiH3])[SiH3] >> O[SiH]([SiH3])[SiH3] + [SiH4]", "free_energy_at_25_C_kJ_per_mol": {"ωB97M-V": -60.4, "PBE0-D3(BJ)": -39.5, "r²SCAN-D4": -52.9, "LC-ωPBE-D3(BJ)": -45.9, "CCSD(T)": -53.1, "ωB97M-V in C-PCM": -64.4}, "energy_without_thermal_terms_by_ωB97M-V_kJ_per_mol": -42.9}, "other_saddles_or_held_points": {"about": "These are the structures' own B3LYP-D4 energies, with no thermal terms, above the reactants' complex. None is on the paths above.", "list": [{"between": ["intermediate 2", "an intermediate with the bond broken and a new group on the centre"], "is_a_saddle": true, "energy_kJ_per_mol": 132.6, "changing_bonds_ang": ["O–H 1.28", "O–H 1.14"]}, {"between": ["the reactants' complex", "an intermediate with the bond broken and a new group on the centre"], "is_a_saddle": false, "energy_kJ_per_mol": 177.4, "changing_bonds_ang": ["Si–Si 4.62"]}]}, "starts_in_the_search": 7999, "series": ["Si–SiH₃, with H or SiH₃ on the centre, in which what changes is the number of SiH₃ groups on the centre", "SiH–SiH₃, with SiH₃ or GeH₃ on the centre, in which what changes is the number of GeH₃ groups on the centre", "MH with three M′H₃ groups, one of which leaves, in which what changes is the elements M and M′", "SiH–SiH₃, with SiH₃ or OSiH₃ on the centre, in which what changes is the number of OSiH₃ groups on the centre", "SiH(SiH₃)₂–SiH₃ with each etchant"], "structures_ang": {"the separate cluster": ["Si -0.854 -2.035 -0.219", "Si -0.554 0.232 0.304", "Si -0.176 1.452 -1.663", "Si 1.281 0.477 1.745", "H 0.366 -2.557 -0.890", "H -1.093 -2.835 1.012", "H -2.010 -2.222 -1.136", "H -1.780 0.748 0.977", "H 1.048 0.942 -2.337", "H 0.017 2.896 -1.365", "H -1.322 1.314 -2.602", "H 1.491 1.907 2.096", "H 1.077 -0.292 3.001", "H 2.510 -0.028 1.078"], "the reactants' complex": ["Si -1.189 -0.156 -3.267", "Si -0.315 0.675 -1.255", "Si -1.668 2.412 -0.447", "Si 1.859 1.478 -1.612", "O -1.560 -0.039 2.446", "O -1.478 -2.529 1.322", "O 0.966 0.989 2.409", "O 1.018 -2.935 0.285", "O 2.559 -0.897 1.253", "H -0.350 -1.268 -3.788", "H -1.225 0.923 -4.290", "H -2.574 -0.665 -3.075", "H -0.278 -0.425 -0.260", "H -3.040 1.927 -0.142", "H -1.089 3.007 0.786", "H -1.770 3.481 -1.476", "H 2.774 0.383 -2.030", "H 2.404 2.108 -0.380", "H 1.837 2.504 -2.688", "H -0.651 0.356 2.440", "H -1.830 -0.039 3.376", "H -1.515 -1.642 1.765", "H -1.679 -3.170 2.020", "H 1.558 0.323 1.975", "H 1.041 1.788 1.866", "H 0.929 -2.843 -0.675", "H 2.011 -1.644 0.900", "H 0.102 -2.795 0.640", "H 3.154 -1.305 1.900"], "saddle 1": ["Si 2.126 -1.707 0.527", "Si 0.410 -0.678 -0.673", "Si -0.057 -1.723 -2.709", "Si -0.997 -3.175 0.341", "O -0.892 0.053 0.197", "O -0.307 1.966 1.858", "O -2.367 2.058 -1.125", "O 2.272 2.039 1.881", "O -1.330 3.901 0.562", "H 1.875 -1.607 1.991", "H 3.468 -1.088 0.288", "H 2.233 -3.149 0.174", "H 0.975 0.676 -1.054", "H -1.523 -1.893 -2.912", "H 0.448 -0.951 -3.887", "H 0.577 -3.067 -2.760", "H -0.598 -3.741 1.691", "H -2.508 -3.297 0.460", "H -0.717 -4.378 -0.532", "H -1.468 -0.639 0.577", "H -0.553 1.186 1.253", "H 2.646 1.332 2.434", "H 0.715 2.006 1.878", "H -2.091 2.084 -2.053", "H -1.882 1.297 -0.734", "H -0.664 2.811 1.375", "H 2.613 1.862 0.988", "H -0.675 4.472 0.129", "H -1.726 3.348 -0.163"], "the products' complex": ["Si -0.234 -1.041 -3.455", "Si -1.427 0.177 -1.840", "Si -1.069 2.495 -2.074", "Si 2.042 1.146 0.371", "O -0.958 -0.385 -0.346", "O 0.576 -2.560 0.174", "O 0.871 -2.459 2.891", "O -1.717 0.888 1.833", "O -0.116 -0.083 3.796", "H -0.636 -0.578 -4.810", "H -0.515 -2.498 -3.349", "H 1.230 -0.832 -3.299", "H -2.887 -0.062 -2.045", "H 0.370 2.819 -2.250", "H -1.573 3.233 -0.884", "H -1.806 2.979 -3.274", "H 0.895 2.063 0.569", "H 3.304 1.907 0.555", "H 1.988 0.051 1.366", "H 2.010 0.586 -1.000", "H 0.033 -1.759 -0.033", "H -1.512 1.830 1.723", "H 1.437 -2.390 -0.236", "H 0.389 -3.218 3.253", "H 0.764 -2.528 1.907", "H 0.257 -0.944 3.472", "H -1.253 0.104 0.480", "H 0.656 0.485 3.942", "H -1.119 0.576 2.563"], "saddle 2": ["Si 1.120 1.069 -0.593", "Si -0.460 1.342 1.116", "Si 0.123 0.428 3.193", "Si 0.713 3.468 1.789", "O -1.471 -0.192 0.520", "O -0.443 -2.486 0.353", "O -1.961 -0.394 -2.138", "O 1.706 -2.482 -3.184", "O -0.705 -2.732 -2.038", "H 1.137 -0.240 -1.307", "H 2.482 1.266 -0.018", "H 0.943 2.119 -1.638", "H -1.702 2.162 0.970", "H 1.608 0.314 3.274", "H -0.428 -0.929 3.490", "H -0.297 1.313 4.318", "H -0.074 4.246 2.809", "H 2.089 3.399 2.393", "H 0.886 4.462 0.671", "H -2.319 -0.269 0.988", "H -2.916 -0.411 -2.303", "H 0.493 -2.440 0.606", "H -0.848 -1.526 0.492", "H -1.862 -0.246 -1.157", "H -1.209 -1.885 -2.224", "H 2.046 -1.616 -2.903", "H 0.177 -2.644 -2.500", "H 1.690 -2.437 -4.153", "H -0.517 -2.657 -0.826"], "intermediate 1": ["Si -1.876 2.468 -0.813", "Si -0.376 0.827 -1.552", "Si 1.576 0.602 -0.275", "Si 0.812 2.672 -2.844", "O -1.212 -0.634 -0.711", "O -1.508 -0.528 1.923", "O 0.169 -2.865 -0.307", "O 2.177 -2.060 3.222", "O -0.142 -2.653 2.208", "H -2.429 3.265 -1.947", "H -1.150 3.430 0.066", "H -3.053 1.981 -0.030", "H -0.566 0.180 -2.889", "H 1.513 -0.269 0.936", "H 2.690 0.071 -1.113", "H 2.003 1.953 0.190", "H 2.151 2.279 -3.418", "H 0.038 3.069 -4.074", "H 1.115 3.998 -2.197", "H -2.056 -0.870 -1.130", "H -0.279 -3.618 -0.722", "H -1.473 -0.512 0.918", "H -2.446 -0.607 2.155", "H -0.367 -2.052 -0.555", "H 0.754 -2.418 2.628", "H 2.494 -1.262 2.766", "H -0.723 -1.795 2.200", "H 2.140 -1.812 4.161", "H 0.023 -2.842 1.203"], "saddle 3": ["Si 0.229 -1.162 -2.620", "Si 0.606 -0.610 -0.384", "Si 2.435 -1.720 0.555", "Si -0.530 -3.490 -0.163", "O -0.754 -0.322 0.619", "O -0.530 1.445 2.712", "O -2.590 1.557 -0.234", "O 0.848 3.586 -0.441", "O -1.224 3.283 1.073", "H 0.800 -2.497 -2.943", "H 0.834 -0.177 -3.571", "H -1.230 -1.193 -2.918", "H 1.013 0.850 -0.411", "H 2.885 -2.826 -0.331", "H 3.609 -0.816 0.763", "H 2.101 -2.293 1.888", "H -1.185 -4.066 1.085", "H -1.544 -3.951 -1.195", "H 0.534 -4.545 -0.380", "H -1.186 -1.176 0.819", "H -0.554 0.717 2.043", "H 1.123 2.656 -0.552", "H 0.389 1.487 3.019", "H -2.553 1.638 -1.200", "H -1.997 0.800 -0.009", "H -0.905 2.634 1.808", "H 1.606 4.024 -0.021", "H -0.400 3.477 0.501", "H -1.831 2.690 0.488"], "intermediate 2": ["Si -1.435 2.465 1.478", "Si -2.103 0.380 0.617", "Si -1.996 -1.274 2.288", "Si 0.582 -2.739 -0.524", "O 0.482 1.354 -2.109", "O 1.774 -0.553 -3.291", "O -1.139 -0.034 -0.691", "O 2.081 2.165 -0.312", "O 1.808 -0.008 1.265", "H -1.263 3.462 0.387", "H -2.466 2.972 2.424", "H -0.146 2.346 2.209", "H -3.508 0.492 0.137", "H -0.648 -1.325 2.910", "H -2.980 -0.917 3.349", "H -2.339 -2.624 1.769", "H -0.415 -3.846 -0.811", "H 1.451 -2.906 -1.771", "H 1.478 -3.474 0.455", "H -0.230 0.862 -1.563", "H 0.988 0.625 -2.615", "H 1.436 -0.776 -4.174", "H 1.645 -1.364 -2.759", "H 1.299 -0.672 0.745", "H -0.541 -0.866 -0.563", "H 1.774 2.962 0.147", "H 1.139 1.746 -1.407", "H 1.993 1.421 0.343", "H 1.279 0.127 2.067"], "saddle 4": ["Si 2.310 -0.801 -2.871", "Si 0.718 -1.667 -1.374", "Si -1.265 -2.173 -2.543", "Si -2.531 -0.293 0.626", "O -1.288 2.358 3.156", "O 0.436 -0.559 -0.167", "O 1.126 2.046 2.291", "O 1.005 2.083 -0.261", "O 1.599 -0.464 2.264", "H 2.618 -1.791 -3.939", "H 1.794 0.436 -3.517", "H 3.581 -0.459 -2.174", "H 1.253 -2.939 -0.803", "H -1.873 -0.946 -3.122", "H -2.287 -2.851 -1.701", "H -0.928 -3.089 -3.670", "H -3.205 -1.474 1.293", "H -3.551 0.021 -0.448", "H -2.908 0.792 1.628", "H -1.888 1.818 2.604", "H 0.175 2.199 2.632", "H -0.660 -0.455 0.138", "H 1.189 -0.619 1.370", "H 1.326 1.039 2.401", "H 1.104 2.174 1.268", "H 0.828 1.107 -0.343", "H 1.076 -0.992 2.887", "H 1.860 2.232 -0.695", "H -1.616 3.268 3.070"]}, "run_times": ["search by a learned potential (OrbMol-v2) plus a model of solvation (29 atoms): 779 s on 32 vCPUs (Intel Xeon).", "convergence of saddles, with the descents to their ends, by B3LYP-D4 in C-PCM water, in PySCF, 8 runs (29 atoms): 352 to 2,066 s each on 8 vCPUs (AMD EPYC, Intel Xeon).", "relaxation of the lowest candidates by B3LYP-D4 in C-PCM water, in PySCF, 4 runs (29 atoms): 367 to 428 s each on 8 vCPUs (AMD EPYC).", "vibrations by B3LYP-D4 in C-PCM water, in PySCF, 9 runs (14 to 29 atoms): 98 to 1,264 s each on 16 vCPUs (AMD EPYC, Intel Xeon).", "def2-TZVPD single points in PySCF, in four functionals in SMD water, and in ωB97M-V also in C-PCM and a vacuum, 14 runs (3 to 29 atoms): 18 to 1,489 s each on 4 vCPUs (AMD EPYC, Intel Xeon).", "search by a learned potential (OrbMol-v2) plus a model of solvation, 3 runs (12 to 15 atoms): 17 to 538 s each on 16 vCPUs (AMD EPYC).", "relaxation of the lowest candidates by B3LYP-D4 in C-PCM water, in PySCF, 5 runs (3 to 15 atoms): 15 to 165 s each on 4 vCPUs (AMD EPYC).", "vibrations by B3LYP-D4 in C-PCM water, in PySCF, 4 runs (3 to 15 atoms): 7 to 242 s each on 4 vCPUs (AMD EPYC).", "search by a learned potential (OrbMol-v2) plus a model of solvation, 2 runs (3 to 5 atoms): 10 to 16 s each on 4 vCPUs (AMD EPYC)."]}